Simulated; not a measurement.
{"formula": "YPd7Sn2", "space_group": "I4/mmm", "property": "Mössbauer parameters", "of": {"nucleus": "119Sn"}, "method": {"name": "r²SCAN", "program": "dft", "known_error": "In our tests its isomer shifts missed 27 measured ones by 0.12 mm/s on average, and its splittings were typically a quarter off, and too large for tin(II)."}, "notes": ["The parameters are for atoms at rest. Velocities are for the γ ray of 23.87 keV. The splitting has the sign of eQVzz, for the excited level's tabulated quadrupole moment Q of −132 mb (Stone, IAEA, INDC(NDS)-0833, 2021).", "The isomer shift is against CaSnO₃ or SnO₂, from the density at the nucleus by a straight line that is fitted to the measured shifts of 27 sites. How well it ranks similar crystals hasn't been tested.", "Spin–orbit coupling is left out, which can move the gradients at and beside Sn. In our tests it moved some heavy elements' by next to nothing, and Bi's in Bi₂Se₃ by over half."], "values": {"sites": {"Sn": {"isomer_shift_mm_per_s": 1.72, "quadrupole_splitting_mm_per_s": 0.58, "Vzz_1e21_V_per_m2": -6.99, "asymmetry": 0, "Vzz_axis": "along c"}}}, "structure": {"cell": {"a": 4.096, "c": 21.932}, "sites": [["Y", "2a", 0, 0, 0], ["Pd", "2b", 0, 0, 0.5], ["Pd", "4d", 0, 0.5, 0.25], ["Pd", "8g", 0, 0.5, 0.0941], ["Sn", "4e", 0, 0, 0.3286]], "relaxed_in": "r²SCAN", "starting_structure": "a calculated one from the Alexandria database"}, "ground_state": {"method": "r²SCAN", "program": "dft", "energy_above_hull_meV_per_atom": 68, "magnetic_order": "none"}, "notes_on_the_results": {"notes": ["By Löwdin's projections, Sn's valence shell holds 1.41 s and 2.65 p electrons, of which the p orbital along the axis of Vzz holds 0.95 electrons, and the two across it 0.85 each on average. These counts move charge from anions to cations, so they compare only between sites with like neighbours, and to about 0.03 electron. In our tests an imbalance of under 0.2 electron followed the gradient poorly. In a few test crystals an s electron was worth about +3.6 mm/s of shift, and a p electron −0.4."]}, "run_times": {"this_property": ["r²SCAN single point with electric field gradients (10 atoms, 2,304 k-points): 12 s on 16 vCPUs (AMD EPYC).", "r²SCAN single point with electric field gradients (10 atoms, 1,024 k-points): 55 s on 4 vCPUs (Intel Xeon).", "r²SCAN single point (10 atoms, 576 k-points): 50 s on 4 vCPUs (Intel Xeon).", "Together these used 10 vCPU-minutes."]}}